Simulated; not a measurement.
{"formula": "Mg14MnCrO16", "space_group": "Pmmm", "property": "relaxed structure and formation energy", "method": {"name": "r²SCAN+U (U = 1.7 eV on Mn and 1 eV on Cr)", "program": "dft", "known_error": "On oxides and halides with a U in our tests, it missed measured formation enthalpies by 0.03 eV per atom and volumes by 1% on average. Its competing phases and elements may have used any of our builds. Put on one zero, their energies agreed within 0.13 meV per atom in nine of ten, but about one magnetic run in fifty ended in another state."}, "notes": ["A learned potential took the relaxation's first steps, and DFT finished it. No distortion of lower symmetry was looked for, except any that an order of spins or orbitals brings, so the crystal may be unstable against one.", "The hull is built from a list of measured and predicted phases of these elements, in the same method. Most of those were relaxed by a learned potential and then loosely by DFT, which in a few left the potential's cell as it was.", "The energies of the metals with a U, and of O₂, F₂ and Cl₂, each have a shift that is fitted to measured formation enthalpies.", "A label such as Mg1 counts that element's sites, in the structure's order.", "The formation energy is relative to hcp Mg, Mn's fitted energy, Cr's fitted energy and O₂'s fitted energy.", "In our tests on oxides, the gap in r²SCAN with a U missed measured ones by 0.5 eV on average, and was about as often too wide as too narrow.", "r²SCAN+U can choose the wrong magnetic order, or give one to a crystal that really has none.", "With a U, an order of the d orbitals can distort a crystal far more than it really does."], "caution": "Some of these results are doubtful; see the notes after them.", "values": {"formation_energy_eV_per_atom": -2.873, "energy_above_hull_meV_per_atom": 48, "band_gap_eV": 0.88, "density_g_per_cm3": 3.83, "volume_Å3_per_atom": 9.52, "magnetic_order": "antiferromagnetic", "kind_of_order_is_decided_in_this_method": true, "net_moment_μB_per_formula_unit": 0.0, "dimensions_of_bonding": 3, "is_polar": false, "nearest_neighbours_Å": {"Mg–O": 2.03, "Cr–O": 2.08, "Mn–O": 2.11}, "neighbours": {"Mg1, Mg3, Mg4, Mg5, Mg6 and Mg7": "6 O at 2.06 to 2.17 Å [MgO₆ octahedron, angles 87 to 93°]", "Mg2": "6 O (2 at 2.03, 2 at 2.06 and 2 at 2.11 Å) [MgO₆ octahedron]", "Mn": "6 O (2 at 2.11, 2 at 2.14 and 2 at 2.22 Å) [MnO₆ octahedron]", "Cr": "6 O (2 at 2.08, 2 at 2.11 and 2 at 2.25 Å) [CrO₆ octahedron]", "O1, O4 and O9": "6 Mg at 2.09 to 2.14 Å", "O2": "2 Mn at 2.11 Å and 4 Mg (2 at 2.12 and 2 at 2.16 Å)", "O3": "4 Mg (2 at 2.10 and 2 at 2.17 Å) and 2 Cr at 2.11 Å", "O5": "1 Cr at 2.08 Å and 5 Mg (2 at 2.11, 1 at 2.12 and 2 at 2.15 Å)", "O6 and O7": "5 Mg at 2.06 to 2.13 Å and 1 Mn at 2.14 to 2.22 Å", "O8": "5 Mg (1 at 2.03, 2 at 2.09 and 2 at 2.12 Å) and 1 Cr at 2.25 Å"}, "shortest_distances_of_other_pairs_Å": {"Mg–Mg": 2.97, "Mg–Cr": 2.98, "Mg–Mn": 2.99}, "lowest_mixture_of_other_formulas": [{"formula": "MgO", "space_group": "Fm-3m", "share_of_atoms": 0.875, "formation_energy_eV_per_atom": -3.047, "structure_is_from": "the Materials Project"}, {"formula": "MnCr2O4", "space_group": "Fd-3m", "share_of_atoms": 0.109, "formation_energy_eV_per_atom": -2.337, "structure_is_from": "the Materials Project"}, {"formula": "Mn", "share_of_atoms": 0.016}], "energy_above_that_mixture_meV_per_atom": 48}, "structure": {"cell": {"a": 4.23, "b": 8.41, "c": 8.563}, "sites": [["Mg", "1a", 0, 0, 0], ["Mg", "1g", 0, 0.5, 0.5], ["Mg", "2o", 0.5, 0.2503, 0], ["Mg", "2p", 0.5, 0.252, 0.5], ["Mg", "2s", 0.5, 0, 0.2476], ["Mg", "2t", 0.5, 0.5, 0.2535], ["Mg", "4u", 0, 0.252, 0.2512], ["Mn", "1c", 0, 0, 0.5], ["Cr", "1e", 0, 0.5, 0], ["O", "1b", 0.5, 0, 0], ["O", "1d", 0.5, 0, 0.5], ["O", "1f", 0.5, 0.5, 0], ["O", "1h", 0.5, 0.5, 0.5], ["O", "2m", 0, 0.2525, 0], ["O", "2n", 0, 0.2545, 0.5], ["O", "2q", 0, 0, 0.2408], ["O", "2r", 0, 0.5, 0.263], ["O", "4v", 0.5, 0.2498, 0.2496]], "relaxed_in": "r²SCAN+U (U = 1.7 eV on Mn and 1 eV on Cr)", "before_relaxation": {"source": "a calculated one from the Materials Project", "space_group": "P4/mmm", "cell": {"a": 8.619, "c": 4.248}, "sites": [["Mg", "2e", 0, 0.5, 0.5], ["Mg", "4k", 0.2503, 0.2503, 0.5], ["Mg", "4l", 0.2523, 0, 0], ["Mg", "4n", 0.2462, 0.5, 0], ["Mn", "1b", 0, 0, 0.5], ["Cr", "1d", 0.5, 0.5, 0.5], ["O", "1a", 0, 0, 0], ["O", "1c", 0.5, 0.5, 0], ["O", "2f", 0, 0.5, 0], ["O", "4j", 0.2503, 0.2503, 0], ["O", "4m", 0.2565, 0, 0.5], ["O", "4o", 0.242, 0.5, 0.5]]}}, "notes_on_the_results": {"notes": ["The crystal's relaxation began in space group P4/mmm with 32 atoms in the primitive cell, and didn't keep that symmetry.", "Through its 6 O, each Mg shares edges with 10 to 12 Mg, 0 to 2 Mn and 0 to 2 Cr, and corners with 2 to 6 Mg (Mg–O–Mg 174 to 180°), 0 to 2 Mn and 0 to 2 Cr. Through its 6 O, Mn shares edges with 12 Mg, and corners with 4 Mg and 2 Mn (Mn–O–Mn 180°). Through its 6 O, Cr shares edges with 12 Mg, and corners with 4 Mg and 2 Cr (Cr–O–Cr 180°).", "No other structure of this formula was found to lie lower.", "The lowest calculated mixture of competing phases rests on the fitted energy of Mn, with which that metal's compounds are usually off by 0.1 eV for each of its atoms, and seldom by over 0.3. Alloys and other metal-rich compounds of Mn are left out in r²SCAN+U, and one of them might lower the mixture.", "In rougher runs, whose k-points may differ, another magnetic order lies only 3.3 meV per Mn or Cr atom above the one that is given, and has a gap in r²SCAN+U that is about 0.6 eV wider.", "Occupations of the d shells' natural orbitals, out of 1 for each spin, with U = 1 eV on Cr and 1.7 eV on Mn: Mn, majority 1.00 × 3, 0.99 × 2 and minority 0.12, 0.10, 0.04 × 3; Cr, majority 1.00 × 3, 0.97, 0.25 and minority 0.16, 0.12, 0.06 × 2, 0.05.", "The electrons with a U may settle in several states, and this is the lowest that a search found in this cell. The orbitals with a U have less symmetry than the starting structure, and the atoms were free to follow.", "Whether the band gap is direct is left open, since the calculated cell, of 128 atoms, is nearly 64 copies of a smaller one, whose bands it folds together."]}, "run_times": {"relaxation_and_ground_state": ["The learned potential PET-OMat, first guess at the structure, which DFT may not use (32 atoms): 9 s on 4 vCPUs (Intel Xeon).", "r²SCAN+U single point, 6 runs (32 atoms, spin-polarised): from 25 s to 42 s (both of those: 32 k-points) on 4 vCPUs, summing to 3.6 min.", "r²SCAN+U single point, 13 runs (spin-polarised): from 6 s (32 atoms, 54 k-points, light settings) to 62 s (128 atoms, 45 k-points) on 16 vCPUs, summing to 4.1 min.", "r²SCAN+U search for the lowest filling of the orbitals, 2 runs (32 atoms, 8 k-points, spin-polarised, light settings): 63 s to 4.3 min each on 4 vCPUs (Intel Xeon).", "r²SCAN+U search for the lowest filling of the orbitals (128 atoms, 2 k-points, spin-polarised, light settings): 42 s on 16 vCPUs (AMD EPYC).", "r²SCAN+U relaxation, 6 runs (spin-polarised): from 15 s (32 atoms, 126 k-points, 2 steps) to 76 s (64 atoms, 90 k-points, 5 steps) on 16 vCPUs, summing to 3.1 min.", "r²SCAN+U single point with band energies, 2 runs (128 atoms, 45 k-points, spin-polarised): 72 s (bands at 8 k-points) and 3.2 min (bands at 49 k-points) on 16 vCPUs (AMD EPYC).", "Together these used 3.9 vCPU-hours."]}}